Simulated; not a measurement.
{"formula": "Y4PdSe3", "space_group": "Cmmm", "property": "optical response and colour of a metal", "method": {"name": "r²SCAN", "program": "dft", "known_error": "In our tests on 21 metals, its reflectance near 633 nm missed the measured one by 4 percentage points in the median, but by 19 to 28 in copper, TiN and AuAl₂, and in an earlier test by 38 in VN."}, "notes": ["The spectrum is that of independent particles, without local fields or spin–orbit coupling. The free electrons' damping isn't calculated, but taken as 0.1 eV. The transitions between bands are smeared by 0.1 eV, and their lifetimes, which would smooth peaks and dips, are left out.", "A reflectance is a flat surface's at normal incidence, and the colour is that of its mirror reflection in daylight. They and ε are means over polarisations. The film is free-standing and has that mean ε, and the sunlight is AM1.5G. The sphere is far smaller than the wavelength, and a value for a range is a mean over photon energy.", "The lowest plasmon is taken as the first energy at which ε₁ rises through zero with an ε₂ under 2, or under 5 if that zero is sharp. The strongest peak of energy loss can lie far higher. Over 8 eV ε₁ often grazes zero, so the plasmon can be many eV wide, and another zero could have counted. Its energy hasn't been tested against measurement."], "structure": {"cell": {"a": 8.288, "b": 11.65, "c": 4.019}, "sites": [["Y", "4g", 0.2643, 0, 0], ["Y", "4j", 0, 0.2536, 0.5], ["Pd", "2c", 0.5, 0, 0.5], ["Se", "2d", 0, 0, 0.5], ["Se", "4e", 0.25, 0.25, 0]], "relaxed_in": "r²SCAN", "starting_structure": "a calculated one from the Alexandria database"}, "values": {"unscreened_plasma_energy_of_free_electrons_eV": 2.88, "least_unscreened_plasma_energy_over_polarisations_eV": 2.54, "polarisation_of_plasmon_and_onset": "along a", "lowest_plasmon_eV": 12.53, "interband_onset_eV": null, "reflectance_percent": {"450 nm": 30, "550 nm": 30, "633 nm": 31, "650 nm": 30}, "permittivity_at_633_nm": {"ε1": 2.8, "ε2": 7.0}, "interband_ε2": {"0.5 eV": 46, "0.75 eV": 32, "1 eV": 19, "1.25 eV": 12, "1.5 eV": 7.6, "2 eV": 7.2, "3 eV": 4.9, "5 eV": 7.3}, "colour_CIELAB": {"L*": 62, "a*": 1, "b*": 3, "C*": 3}, "sunlight_absorbed_by_an_opaque_piece_percent": 55, "daylight_through_a_10_nm_film_percent": 52, "width_of_hyperbolic_range_eV": 0.0, "absorption_of_a_small_sphere_in_water_um2_per_um3": {"400 to 700 nm": 23, "700 to 1350 nm": 14}, "mean_interband_ε2_from_800_to_2500_nm": 21}, "ground_state": {"method": "r²SCAN", "program": "dft", "energy_above_hull_meV_per_atom": 31, "magnetic_order": "none"}, "notes_on_the_results": {"notes": ["The free electrons' plasma energy is 2.88 eV (3.3 along a, 2.5 along b and 2.7 along c). The plasmon is given for light polarised along a, where the crystal conducts best. That polarisation's ε₁ first rises through zero at 1.76 eV, but with an ε₂ of 5.0 that is too damped to count as a plasmon. With such a loss a zero counts only if its width is under a fifth of its energy, and this one's width is 0.61 eV. The lowest zero that is sharp, or has little loss, is the plasmon at 12.53 eV.", "Up to 8 eV, the mean ε₂ of the transitions between bands has local peaks of 7.5 at 2.1 eV and 8.4 at 5.8 eV. For light polarised along a, the ε₂ of the transitions between bands is already over 1 at 0.3 eV, the lowest energy that is looked at, so no onset is given. A clear window, in which it stays under 1 just above the plasmon, is looked for only where the plasmon lies under 5 eV.", "At 633 nm, depending on the polarisation, it reflects 30% along a, 35% along b and 28% along c, a contrast of 7 points.", "Between 0.5 and 5 eV, a small sphere of it in water absorbs with its most prominent peak at 2.93 eV, where its cross-section for each volume is 29 μm² per μm³ and ε is 1.3 + 5.5i for the polarisation that absorbs most. The sphere's plasmon needs ε₁ near −3.5 and a small ε₂.", "From 6.16 eV to 6.98 eV, ε₁ is negative for one polarisation and positive for another, and that is the widest of several such stretches. But to count as hyperbolic it has to be larger in size than ε₂ in both, and no such range is 0.05 eV wide. Within that stretch it comes nearest at 6.65 eV, where ε is 0.89 + 7.6i along a, 0.89 + 7.3i along b and −0.85 + 7.1i along c."]}, "run_times": {"this_property": ["r²SCAN single point with independent-particle optics (8 atoms, 324 k-points, 136 bands, k·p interpolation between the k-points): 1.9 min on 4 vCPUs (AMD EPYC)."]}}